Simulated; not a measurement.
{"formula": "Tl3SbS3", "space_group": "R3m", "property": "lattice thermal conductivity", "of": {"temperature_K": 300}, "method": {"name": "the phonons' Boltzmann equation with three-phonon, four-phonon and isotope scattering, and wave-like tunnelling between branches, on forces from r²SCAN+rVV10", "program": "The DFT code, phono3py 4.13 and FourPhonon 1.3, with our own scripts for the force constants", "known_error": "In our tests near 300 K, some in PBEsol, crystals that were too anharmonic for this method or had imaginary modes came out at 0.3 to 4 times the measured value."}, "notes": ["The crystal is taken as perfectly ordered, and any mixing of its elements on one kind of site, as in a solid solution, would usually lower the conductivity, and greatly if their masses differ widely.", "Wavevectors q are in the reciprocal axes of the conventional cell. After ≡ comes the shortest equivalent one.", "The vibrations are calculated without spin–orbit coupling, which can shift them with such heavy atoms.", "The remaining notes are on the crystal's structure and ground state.", "The gap in r²SCAN+rVV10 is typically 20 to 30% too narrow, by our tests.", "With spin–orbit coupling a gap in r²SCAN+rVV10 is usually too narrow, so it needn't be nearer the real one than the gap without."], "caution": "Some of these results are doubtful; see the notes after them.", "values": {"conductivity_W_per_m_K": null}, "structure": {"cell": {"a": 9.525, "c": 7.39}, "sites": [["Tl", "9b", 0.128, 0.872, 0], ["Sb", "3a", 0, 0, 0.5694], ["S", "9b", 0.13, 0.87, 0.411]], "relaxed_in": "r²SCAN+rVV10", "starting_structure": "a calculated one from the Materials Project"}, "measured": ["The measured thermal conductivity of the lattice is 0.42 W/(m K), at 300 K (quoted by Skoug, thesis, 2011).", "Defects scatter too, so a real sample's value tends to lie below a perfect crystal's."], "ground_state": {"method": "r²SCAN+rVV10", "program": "dft", "energy_above_hull_meV_per_atom": 0, "magnetic_order": "none"}, "notes_on_the_results": {"notes": ["The conductivity isn't settled, since at 300 K the calculated widths of its phonons are on average 8.7% of their frequencies, and we trust this perturbation theory only up to 8%. The fitted force constants give no imaginary phonon.", "The solution itself came to 0.39 W/(m K), as a mean over directions. That and the figures below may be far off, and count as no values. In our tests, crystals that were too anharmonic mostly came out at 0.4 to 0.9 times their measured conductivities, but CuI at 4 times. The force constants were fitted to the forces in 178 randomly displaced supercells, with Born charges found by perturbation theory with r²SCAN.", "By direction, the solution came to 0.43 W/(m K) in the plane of a and b, and 0.32 along c.", "The heat capacity is 1.44 MJ/(m³ K). In displacements as large as classical thermal motion's, the cubic forces are 24% of the harmonic ones. The strongest bonds set that figure, which says little of a loosely held atom. Over all the modes, most of which carry little heat, the phonons' widths are on average 8.7% of their frequencies. Four-phonon collisions make 21% of the scattering of those that carry the heat.", "Half of the heat is carried by phonons below 20 cm⁻¹, and nine tenths below 57, in a spectrum that reaches 343 and whose widest gap runs from 204 to 287. Half is carried by free paths of over 8.6 nm, in modes that hold 0.81% of the heat capacity. Half is carried by phonons that are faster than 1.0 km/s, and half by those that live longer than 5.9 ps. These medians follow whichever modes still carry the heat, so more scattering can raise them.", "By frequency, in steps of 20 cm⁻¹ from zero, the shares of the heat are 50, 35, 6, 2, 1, 1 and 2%, with 4% above 140. By branch, counted from the lowest at each wavevector, the first 6 carry 19, 26, 31, 4, 3 and 2%, and the other 15 together 14%.", "These are the 8 modes with the largest shares of the heat on this mesh of 1,617 wavevectors, each with its number of equivalent wavevectors, its frequency, speed and lifetime, and their joint share: branch 3 at q = (1/7, 0, 0), ×6, 14 cm⁻¹, 2.3 km/s, 20 ps, 5.8%; branch 3 at q = (0, 0, 1/11), ×2, 9 cm⁻¹, 2.3 km/s, 49 ps, 3.3%; branch 3 at q = (0, 1/7, 1/11), ×6, 16 cm⁻¹, 2.2 km/s, 14 ps, 3.0%; branch 2 at q = (1/7, 0, 0), ×6, 8 cm⁻¹, 1.3 km/s, 29 ps, 2.8%; branch 1 at q = (1/7, 0, 0), ×6, 7 cm⁻¹, 1.2 km/s, 33 ps, 2.8%; branch 3 at q = (1/7, 0, 1/11), ×6, 16 cm⁻¹, 2.1 km/s, 13 ps, 2.5%; branch 1 at q = (1/7, 0, 1/11), ×6, 8 cm⁻¹, 1.1 km/s, 35 ps, 1.9%; branch 1 at q = (0, 1/7, 1/11), ×6, 8 cm⁻¹, 1.1 km/s, 33 ps, 1.8%. The modes nearest Γ also stand for the longer waves that the mesh misses, so their shares, and those of the lowest frequencies, depend on the mesh. The four-phonon rates are sampled at random, so the lifetime and share of a mode that is scattered mostly that way can be far off.", "It would be 21% higher without four-phonon scattering, the same with one isotope of each element, and the same by relaxation times. Tunnelling between modes gives 29% of it, or 0.11 W/(m K), which is left out of the shares of the heat above. Our own correction for the longest sound waves, which phono3py's mesh samples poorly, gives 9% of the conductivity. In grains of 100 nm, whose walls scatter every phonon, it is 0.35 W/(m K), or 90% as much. That includes 0.11 W/(m K) of tunnelling, which was calculated again with the walls' scattering added to the modes' widths. Of the heat in those grains, tunnelling aside, half is carried below 23 cm⁻¹ and nine tenths below 62, and the lowest three branches carry 73%. With tunnelling, the conductivity within such a grain is 0.39 W/(m K) along a, 0.39 along b and 0.27 along c. Tunnelling isn't calculated again for the mean values without four-phonon scattering and with one isotope of each element, but is held at 0.11 W/(m K).", "By the fitted force constants, the lowest optical mode at Γ is 34 cm⁻¹, moving the atoms mostly along c, with 89% of its kinetic energy on Tl; and the lowest mode of the waves that double the cell, at q = (0, 0, 3/2) ≡ (0, 1, 1/2), is 17 cm⁻¹, moving the atoms mostly perpendicular to c, with 99% of its kinetic energy on Tl. Under 40 cm⁻¹ the fit can be off by tens of cm⁻¹, and can hide a weak instability. A mode can be low because its atoms are heavy, so these shares needn't show which atom is held most loosely.", "At 300 K its phonons are strongly damped. Heat then also shifts their frequencies, which is left out, and can change the value by a third or more.", "A separate calculation of its harmonic spectrum, by frozen waves, found no imaginary mode at its own wavevectors."]}, "run_times": {"this_property": ["Drawing of randomly displaced supercells: 1 s on 4 vCPUs (AMD EPYC).", "r²SCAN+rVV10 single point, 148 runs: from 6 s (21 atoms, 18 k-points) to 15 s (35 atoms, 9 k-points) on 16 vCPUs (AMD EPYC), summing to 21 min.", "r²SCAN+rVV10 single point, 34 runs: from 6 s (21 atoms, 9 k-points) to 17 s (28 atoms, 2×2×2 k-mesh) on 4 vCPUs (AMD EPYC), summing to 7.3 min.", "r²SCAN DFPT permittivity and Born charges with their ground state (7 atoms, 100 k-points, further k-points of its own for the field's response): 13 s on 16 vCPUs (AMD EPYC).", "phono3py and FourPhonon, phonon Boltzmann transport with three-phonon scattering and randomly sampled four-phonon processes, after a fit of force constants to given forces (7 atoms, 1,617 three-phonon q-points): 2.6 min on 16 vCPUs (AMD EPYC).", "Together these used 7.0 vCPU-hours."]}}